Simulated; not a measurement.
{"formula": "Sr3Sn2O7", "space_group": "Cmcm", "property": "point defect", "of": {"defect": "O vacancy", "site": ["O", "4c", 0, 0.6836, 0.25]}, "method": {"name": "DD-RSH-CAM supercell at one k-point, with the atoms held where r²SCAN left them after a search in PBEsol, and corrected for its size", "program": "VASP 6.6.1, with our DFT code for the band gap and the permittivities, and pydefect 0.10.1 for the correction", "known_error": "Seven anion vacancies' levels were 0.2 eV from measured ones on average."}, "notes": ["VASP then ran DD-RSH-CAM on three of the defect's structures and on the perfect cell, with the atoms held. Those are the states that were stable in r²SCAN or might become so, and the hybrid hasn't tested any other charge. The valence-band top is the perfect cell's highest level, moved by r²SCAN's step from its k-point to the true top, and the gap of 5.6 eV is DD-RSH-CAM's by our DFT code. These values leave out spin–orbit coupling, which hardly changes the ground state's gap. DD-RSH-CAM's share of exact exchange falls from 100% at short range to 27% at long range, which is the inverse of the crystal's electronic permittivity, and is half way between at 0.3 Å.", "In our tests on nine oxides of Zn, Cd or main-group metals, DD-RSH-CAM's gap was always wider than the measured one, by 0.7 eV on average. So this gap may be too wide, and levels may lie nearer one edge or both than is given.", "The remaining notes are on the crystal's structure and ground state.", "The gap in r²SCAN is typically 20 to 30% too narrow, by our tests."], "caution": "Some of these results are doubtful; see the notes after them.", "structure": {"cell": {"a": 20.539, "b": 5.798, "c": 5.722}, "sites": [["Sr", "4c", 0, 0.2468, 0.25], ["Sr", "8g", 0.1868, 0.2387, 0.25], ["Sn", "8g", 0.0985, 0.7489, 0.25], ["O", "4c", 0, 0.6836, 0.25], ["O", "8e", 0.0843, 0, 0], ["O", "8e", 0.3898, 0, 0], ["O", "8g", 0.197, 0.8036, 0.25]], "relaxed_in": "r²SCAN", "starting_structure": "a calculated one from the Materials Project"}, "values": {"host_band_gap_eV": 5.58, "stable_charges": [2, 0], "further_charges_may_be_stable": true, "transition_levels": [{"charges": "+2/0", "above_valence_band_eV": 3.99, "below_conduction_band_eV": 1.59}]}, "ground_state": {"method": "r²SCAN", "program": "our DFT code", "energy_above_hull_meV_per_atom": 1, "magnetic_order": "none"}, "notes_on_the_results": {"notes": ["The perfect crystal gains by a distortion that a defect or a carrier set off in another calculation, so it is probably unstable at 0 K, and these numbers are for the undistorted form.", "Charges from +2 to 0 were calculated, in a supercell of 96 atoms whose images lie 11.6 Å apart. There, at one mean-value k-point, away from Γ, VASP relaxed eight defect structures with PBEsol, and then, with r²SCAN, the best at each charge that the defect held. A relaxation stops, often at its first step in the second functional, once it is predicted to gain under 4 meV more in the first or 8 meV in the second, and that gain is counted. One that runs out of steps may have up to 50 meV left. The size correction (after Kumagai and Oba) uses a static permittivity taken as 13 to 33 by axis. In our DFT code's perturbation theory with r²SCAN a polar vibration is imaginary, at 55i cm⁻¹, so the crystal has no static permittivity of its own, and that vibration is taken as real and very soft. Of three sites it is on the one that is lowest at a charge of +2, by 0.18 and 0.33 eV in PBEsol. Its other charges were started only there, and on another site its levels may differ. Of the four sites that O has, only three were calculated.", "As the Fermi level rises through the gap, the defect's charge goes from +2 to 0. (+2/0) lies 3.99 eV above the valence-band top and 1.59 eV below the conduction-band bottom. It takes more than one electron at once, but there the charge +1 lies 0.07 eV higher, so near that a negative U isn't shown. No negative state was found to be stable in the gap.", "Counting from the valence-band top, the study from r²SCAN's energies, in HSE06's gap of 4.1 eV, has (+2/0) at 2.90 eV. That puts (+2/0) 1.20 eV below HSE06's conduction-band bottom.", "At a charge of +2, its 2 nearest Sn (at first 2.06 Å away) move about 0.15 Å outwards. At a charge of 0, its 2 nearest Sn (at first 2.06 Å away) move about 0.2 Å inwards.", "No run was made at a negative charge, since the search stops where PBEsol shows no level of the defect's own for more electrons, so such a state isn't ruled out."]}, "run_times": {"this_property": ["Our DFT code, r²SCAN DFPT permittivity and Born charges with their ground state (24 atoms, 32 k-points, further k-points of its own for the field's response): 32 s on 16 vCPUs (AMD EPYC).", "Our DFT code, RPA@r²SCAN dielectric matrix at one q-point with its ground state (24 atoms, 4 k-points, 1,421 empty bands, 150 eV screening cutoff): 66 s on 16 vCPUs (AMD EPYC).", "Our DFT code, DD-RSH-CAM single point (24 atoms, 20 k-points): 90 s on 16 vCPUs (AMD EPYC).", "Our DFT code, DD-RSH-CAM's screened stand-in single point with band energies (24 atoms, 20 k-points, bands at 2 k-points): 1.9 min on 16 vCPUs (AMD EPYC).", "Our DFT code, r²SCAN single point (24 atoms, 32 k-points): 8 s on 4 vCPUs (Intel Xeon 6975P-C).", "Our DFT code, HSE06 single point with band energies (24 atoms, 20 k-points, bands at 2 k-points): 2.1 min on 16 vCPUs (Intel Xeon).", "Our DFT code, r²SCAN single point with band energies (24 atoms, 75 k-points, bands at 4 k-points): 17 s on 4 vCPUs (AMD EPYC 9R45).", "Our DFT code, r²SCAN DFPT Γ-point phonons, permittivity and Born charges with their ground state (24 atoms, 32 k-points, further k-points of its own for the field's response): 40 s on 16 vCPUs (AMD EPYC).", "pydefect, finite-size charge corrections, 10 runs: 2 to 4 s each on 4 vCPUs, summing to 25 s.", "Its runs, timed or not, include those on the perfect crystal, and the semilocal search for the defect's structures."]}}